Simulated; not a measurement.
{"formula": "Sc5Nb", "space_group": "Cmmm", "property": "Bader charges", "method": {"name": "r²SCAN, with Bader's analysis of the density", "program": "our DFT code", "known_error": "In our tests on over 100 crystals, our DFT code's and VASP's mean charges of an element differed by 0.01 e in the median, and by about 0.3 e at most, in perchlorates, where our DFT code's match a calculation with all the electrons."}, "notes": ["Sites are numbered by element in the order of the structure's list, and are given only where an element's atoms differ by 0.05 e or more.", "A Bader charge is not an oxidation state: in a salt it's usually smaller, and in an alloy it also counts how the atoms share the space.", "Our own script averages the atoms' charges, and gives any maximum of the density on a bond between two like atoms of a non-metal or metalloid to those atoms.", "Electrons between the atoms, as in an electride, count as an atom's unless the density has a maximum there."], "caution": "The crystal's structure or ground state is in some doubt; see the notes after the results.", "values": {"mean_charges_e": {"Sc": 0.68, "Nb": -3.41}, "charges_of_unlike_sites_e": {"Sc1": 0.14, "Sc2": 0.82, "Sc3": 0.81}, "mean_basin_volumes_Å3": {"Sc": 18.6, "Nb": 46.8}}, "structure": {"cell": {"a": 4.536, "b": 13.554, "c": 4.544}, "sites": [["Sc", "2a", 0, 0, 0], ["Sc", "4i", 0, 0.3418, 0], ["Sc", "4j", 0, 0.1563, 0.5], ["Nb", "2c", 0.5, 0, 0.5]], "relaxed_in": "r²SCAN", "starting_structure": "a calculated one from the Alexandria database"}, "ground_state": {"method": "r²SCAN", "program": "our DFT code", "energy_above_hull_meV_per_atom": 118, "magnetic_order": "ferrimagnetic", "kind_of_order_is_decided_in_this_method": false}, "notes_on_the_results": {"notes": ["The remaining notes are on the crystal's structure and ground state.", "The magnetic order is undecided, since the lowest states are too close to rank with confidence. DFT often gives a metal weak moments that the real one lacks, so this one's may not be real."]}, "run_times": {"this_property": ["Our DFT code, r²SCAN single point with Bader charges (6 atoms, 648 k-points, spin-polarised): 82 s on 4 vCPUs (AMD EPYC)."]}}